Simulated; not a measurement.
{"formula": "Ca2CuO3", "space_group": "Immm", "property": "relaxed structure and ground state", "method": {"name": "PBE+D3", "program": "dft", "in_general": "The crystal is relaxed with density functional theory in a plane-wave PAW code, using PBE+D3, with spin. That is PBE, a GGA functional, with the D3(BJ) correction for dispersion forces. DFT starts from a learned potential's guess (PET-MAD or PET-OMat) where that lies near the starting structure, and from the starting structure too where the guess goes far. A few collinear magnetic orders are tried wherever a moment survives, and the relaxation keeps the starting symmetry unless such an order lowers it. All this is at 0 K, for perfectly ordered crystals, without zero-point energy, spin–orbit coupling or a Hubbard U."}, "values": {"volume_Å3_per_atom": 12.37, "density_g_per_cm3": 4.29, "formation_energy_eV_per_atom": -2.261, "band_gap_eV": 0.28, "least_direct_gap_eV": 0.48, "magnetic_order": "antiferromagnetic", "net_spin_moment_μB_per_formula_unit": 0.0, "largest_atomic_spin_moment_μB": 0.26}, "structure": {"cell": {"a": 3.234, "b": 3.795, "c": 12.096}, "sites": [["Ca", "4i", 0, 0, 0.3506], ["Cu", "2a", 0, 0, 0], ["O", "2d", 0.5, 0, 0.5], ["O", "4i", 0, 0, 0.161]], "relaxed_in": "PBE+D3", "starting_structure": "a measured one from the Crystallography Open Database", "before_relaxation": {"space_group": "Immm", "cell": {"a": 3.259, "b": 3.779, "c": 12.239}, "sites": [["Ca", "4i", 0, 0, 0.35], ["Cu", "2a", 0, 0, 0], ["O", "2d", 0.5, 0, 0.5], ["O", "4i", 0, 0, 0.16]]}}, "measured": ["Measured at an unlisted temperature: a = 3.259 Å, b = 3.779 Å and c = 12.239 Å (Teske and Müller-Buschbaum, Zeitschrift für anorganische und allgemeine Chemie, 1971; COD 2002257). The relaxed volume is 1.5% smaller. In the measured cell, the relaxed fractional coordinates put every atom within 0.02 Å of its measured place."], "notes_on_the_results": {"notes": ["Relaxed Ca₂CuO₃: space group Immm, 6 atoms in the primitive cell, 12.37 Å³ per atom, 4.29 g/cm³", "Neighbours: Ca has 7 O (1 at 2.29, 2 at 2.42 and 4 at 2.50 Å). Cu has 4 O (2 at 1.90 and 2 at 1.95 Å) [CuO₄ square]. O1 has 2 Cu at 1.90 Å (180° apart) and 4 Ca at 2.42 Å. O2 has 1 Cu at 1.95 Å and 5 Ca (1 at 2.29 and 4 at 2.50 Å). The shortest Ca–Cu distance is 3.08 Å, Ca–Ca 3.23 Å and Cu–Cu 3.23 Å.", "Formation energy: −2.261 eV per atom, from fcc Ca (space group Fm-3m), fcc Cu (space group Fm-3m) and O₂ molecules.", "Magnetism: antiferromagnetic, with no net moment. Spins are opposed in all of the Cu–Cu pairs at 3.23 Å and in all at 3.79 Å. The spins form alternating (110) layers, 2.5 Å apart. The pairs that O bridges at over 140° are Cu–O–Cu at 3.79 Å (180°), all opposed. The moments within atomic spheres, whose radii are about 0.4 of each atom's shortest bond and so grow with it, are Cu ±0.26, O2 ±0.05 μB.", "This is the lowest state found from six collinear starts. On the structure relaxed from parallel spins, rougher runs with fewer k-points give the states these energies in meV per Cu, by the share of Cu–Cu pairs that are opposed: this order (all at 3.23 Å and all at 3.80 Å), −18.5; none at 3.23 Å and all at 3.80 Å, −13.0; no moments, 0. With each relaxed and with the full k-points, this state lies 10.7 meV per Cu below the state without moments. In the list, the state at 0 is a metal.", "Band gap (PBE+D3): 0.28 eV, indirect. The least direct gap is 0.48 eV. That is in the zone of the magnetic cell, which is twice as large as the crystal's primitive cell and folds its bands."]}, "run_times": {"this_calculation": ["PBE+D3 single point, 10 runs: from 3 s (6 atoms, 144 k-points, spin-polarised) to 11 s (12 atoms, 144 k-points, spin-polarised, light settings) on 4 vCPUs (AMD EPYC), summing to 59 s.", "PBE+D3 single point (12 atoms, 600 k-points, spin-polarised): 9 s on 16 vCPUs (AMD EPYC).", "PBE+D3 relaxation (6 atoms, 480 k-points, 6 steps): 7 s on 4 vCPUs (AMD EPYC).", "PBE+D3 relaxation, 2 runs: 6 s (6 atoms, 1,125 k-points, 4 steps) and 13 s (12 atoms, 600 k-points, spin-polarised, 5 steps) on 16 vCPUs (AMD EPYC).", "PBE+D3 single point with band energies, 4 runs (12 atoms, 600 k-points, spin-polarised): from 9 s (bands at 45 k-points) to 16 s (bands at 274 k-points) on 16 vCPUs (AMD EPYC), summing to 46 s.", "s-dftd3, D3 dispersion energies at several volumes (6 atoms): 1 s on 4 vCPUs (AMD EPYC).", "Together these used 24 vCPU-minutes."]}}